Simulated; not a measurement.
{"formula": "Rb3AgSe2", "space_group": "R-3c", "property": "effective masses", "method": {"name": "r²SCAN+rVV10 without spin–orbit coupling or phonons, as the bare bands' conductivity masses, averaged over each edge's carriers at 300 K", "program": "The DFT code and BoltzTraP2 26.3.1", "known_error": "We have no test on bands as narrow as its holes', whose masses depend strongly on the functional, and whose real carriers often hop as small polarons, while in our tests the electrons' masses of 12 semiconductors were 8% off HSE06's."}, "notes": ["A carrier's mass is the harmonic mean over directions.", "The distance to the next band is the least at one k-point, among the states within 0.1 eV of the edge.", "Spin–orbit coupling splits a degenerate valence top, and can make the holes' density-of-states mass lighter.", "The remaining notes are on the crystal's structure and ground state.", "r²SCAN+rVV10 puts Cu's and Ag's filled d levels too high, so such a compound's gap is typically 0.6 to 1.1 eV too narrow, and can close."], "values": {"electron_mass_mₑ": 0.37, "electron_masses_by_direction_mₑ": {"in the ab plane": 0.49, "along c": 0.25}, "electron_density_of_states_mass_mₑ": 0.39, "effective_density_of_conduction_states_at_300_K_per_cm3": 6e+18, "conduction_bottom_at": "Γ", "distance_to_the_next_conduction_band_eV": 1.22, "hole_mass_mₑ": 16, "hole_masses_by_direction_mₑ": {"in the ab plane": 19, "along c": 12}, "hole_density_of_states_mass_mₑ": 19, "effective_density_of_valence_states_at_300_K_per_cm3": 2.1e+21, "valence_top_at": "Γ", "distance_to_the_next_valence_band_eV": 0.0}, "structure": {"cell": {"a": 9.208, "c": 18.917}, "sites": [["Rb", "18e", 0.2819, 0, 0.25], ["Ag", "6b", 0, 0, 0], ["Se", "12c", 0, 0, 0.1296]], "relaxed_in": "r²SCAN+rVV10", "starting_structure": "a calculated one from the Open Quantum Materials Database"}, "ground_state": {"method": "r²SCAN+rVV10", "program": "dft", "energy_above_hull_meV_per_atom": 1, "magnetic_order": "none"}, "notes_on_the_results": {"notes": ["Two bands meet at the valence top, to within 5 meV."]}, "run_times": {"this_property": ["r²SCAN+rVV10 single point with band energies (12 atoms, 3×3×3 k-mesh, bands at 19 k-points): 24 s on 4 vCPUs (Intel Xeon).", "r²SCAN+rVV10 single point with band energies, 5 runs (12 atoms, 3×3×3 k-mesh): from 6 s (bands at 72 k-points) to 25 s (bands at 320 k-points) on 16 vCPUs, summing to 76 s.", "BoltzTraP2, band interpolation and Boltzmann transport (12 atoms, 6 bands, 331 irreducible k-points): 9 s on 4 vCPUs (AMD EPYC).", "Together these used 22 vCPU-minutes."]}}